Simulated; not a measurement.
{"formula": "YAg2CuF8", "space_group": "P-1", "property": "band gap", "method": {"name": "HSE06, without phonons or spin–orbit coupling", "program": "dft", "known_error": "In our tests HSE06 and r²SCAN disagreed on which magnets are half-metals, as on Co₂MnSi and Co₂FeSi, and we have no test of one spin's gap against measurement."}, "notes": ["HSE06 exaggerates a metal's splitting of the spins, and can make a half-metal of one that really has no such gap, or no moments.", "The calculation keeps the crystal's symmetry, so it could miss a gap that needs orbitals or charges to order, or atoms to pair.", "The remaining notes are on the crystal's structure and ground state.", "Without a U, r²SCAN can turn an insulating oxide or halide with moments into a metal.", "r²SCAN can give a metal moments that are too large, or that the real one lacks, and can choose the wrong order."], "values": {"band_gap_eV": 0.0, "gap_of_one_spin_eV": 4.42, "sizes_of_the_largest_moments_within_atomic_spheres_μB": {"Cu": 0.8, "Ag": 0.34}}, "structure": {"cell": {"a": 3.895, "b": 5.316, "c": 7.86, "alpha": 87.85, "beta": 89.47, "gamma": 87.26}, "sites": [["Ag", "2i", 0.4775, 0.4789, 0.2683], ["Y", "1a", 0, 0, 0], ["Cu", "1b", 0, 0, 0.5], ["F", "2i", 0.02, 0.1332, 0.277], ["F", "2i", 0.0216, 0.3374, 0.8281], ["F", "2i", 0.3764, 0.761, 0.4673], ["F", "2i", 0.4995, 0.7859, 0.9454]], "relaxed_in": "r²SCAN", "starting_structure": "a calculated one from the Alexandria database"}, "ground_state": {"method": "r²SCAN", "program": "dft", "energy_above_hull_meV_per_atom": 68, "band_gap_eV": 0.0, "magnetic_order": "ferrimagnetic"}, "notes_on_the_results": {"notes": ["It is a half-metal in HSE06: the spin of the negative moments has a gap of 4.42 eV, with the Fermi level about 1.5 eV above the gap's lower edge.", "In r²SCAN it is a half-metal too.", "The remaining notes are on the crystal's structure and ground state.", "The ground state's Fermi level lies about 0.2 eV below a gap of about 1.1 eV, with 1 hole between them for every 12 atoms."]}, "run_times": {"this_property": ["HSE06 single point with band energies, 2 runs (12 atoms, 96 k-points, bands at 10 k-points, spin-polarised): 7.4 to 10 min each on 16 vCPUs (AMD EPYC).", "PBEsol+U single point, 2 runs (12 atoms, 18 k-points, spin-polarised): 7 to 8 s each on 4 vCPUs (AMD EPYC).", "PBEsol+U search for the lowest filling of the orbitals (12 atoms, 18 k-points, spin-polarised, light settings): 9 s on 4 vCPUs (AMD EPYC).", "Together these used 4.7 vCPU-hours."]}}